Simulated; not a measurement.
{"formula": "Cs3Sb2I9", "space_group": "P-3m1", "property": "relaxed structure and ground state", "method": {"name": "rev-vdW-DF2", "program": "VASP 6.6.1", "in_general": "The crystal is relaxed with density functional theory in VASP, a plane-wave PAW code, using rev-vdW-DF2, a nonlocal van der Waals functional, with spin. DFT starts from a learned potential's guess (PET-MAD or PET-OMat) where that lies near the starting structure, and from the starting structure too where the guess goes far. A few collinear magnetic orders are tried wherever a moment survives, and the relaxation keeps the starting symmetry unless such an order lowers it. All this is at 0 K, for perfectly ordered crystals, without zero-point energy, spin–orbit coupling or a Hubbard U. VASP gives the energies, forces and stresses, and our own optimiser moves the atoms and the cell, with the stress corrected for the finite cutoff.", "caveats": ["Spin–orbit coupling, which is left out, may narrow this gap. In our tests on 207 iodides, pooled over methods from PBE and r²SCAN to hybrids and G₀W₀, it took 0.2 eV off the gap in the median, and up to 0.5."]}, "values": {"volume_Å3_per_atom": 45.28, "density_g_per_cm3": 4.67, "formation_energy_eV_per_atom": -0.918, "band_gap_eV": 1.34, "least_direct_gap_eV": 1.39, "magnetic_order": "none"}, "structure": {"cell": {"a": 8.397, "c": 10.382}, "sites": [["Cs", "1a", 0, 0, 0], ["Cs", "2d", "1/3", "2/3", 0.3292], ["Sb", "2d", "1/3", "2/3", 0.8095], ["I", "3e", 0.5, 0, 0], ["I", "6i", 0.1642, 0.8358, 0.6604]], "relaxed_in": "rev-vdW-DF2", "starting_structure": "a measured one from the Crystallography Open Database", "before_relaxation": {"space_group": "P-3m1", "cell": {"a": 8.435, "c": 10.39}, "sites": [["Cs", "1a", 0, 0, 0], ["Cs", "2d", "1/3", "2/3", 0.3257], ["Sb", "2d", "1/3", "2/3", 0.8096], ["I", "3e", 0.5, 0, 0], ["I", "6i", 0.1677, 0.8323, 0.6608]]}}, "measured": ["Measured at an unlisted temperature: a = 8.435 Å and c = 10.390 Å (Zhurnal Strukturnoi Khimii 40, 705, 1999; COD 1520793). The relaxed volume is 1.0% smaller. In the measured cell, the relaxed fractional coordinates put every atom within 0.06 Å of its measured place."], "notes_on_the_results": {"notes": ["Relaxed Cs₃Sb₂I₉: space group P-3m1, 14 atoms in the primitive cell, 45.28 Å³ per atom, 4.67 g/cm³", "Neighbours: Cs1 has 12 I (6 at 4.20 and 6 at 4.26 Å) [CsI₁₂ cuboctahedron]. Cs2 has 12 I (3 at 4.19, 6 at 4.20 and 3 at 4.23 Å) [CsI₁₂ cuboctahedron]. Sb has 6 I (3 at 2.91 and 3 at 3.13 Å) [SbI₆ octahedron, angles 84 to 94°]. I1 has 2 Sb at 3.13 Å (180° apart) and 4 Cs (2 at 4.19 and 2 at 4.20 Å). I2 has 1 Sb at 2.91 Å and 4 Cs (2 at 4.20, 1 at 4.23 and 1 at 4.26 Å).", "Formation energy: −0.918 eV per atom, from bcc Cs (space group Im-3m), rhombohedral Sb (space group R-3m) and solid I₂ (space group Cmce).", "Magnetism: no moments survive from a start with parallel spins.", "Band gap (rev-vdW-DF2): 1.34 eV, indirect, from a point near k = (0.15, 0.1, 0.01) to Γ. At their nearest, the two edges' k-points lie 0.19 Å⁻¹ apart. The least direct gap is 1.39 eV, at Γ. Spin–orbit coupling, which is left out, may narrow this gap. In our tests on 207 iodides, pooled over methods from PBE and r²SCAN to hybrids and G₀W₀, it took 0.2 eV off the gap in the median, and up to 0.5. Here k is in the reciprocal axes of the conventional cell."]}, "run_times": {"this_calculation": ["VASP, rev-vdW-DF2 single point (14 atoms, 9 k-points, spin-polarised, light settings): 1.9 min on 16 vCPUs (AMD EPYC).", "The learned potential PET-OMat, finite-difference Hessian to precondition DFT's relaxation, 2 runs (14 atoms): 11 s each on 4 vCPUs (AMD EPYC).", "VASP, rev-vdW-DF2 relaxation, 2 runs (14 atoms): 3.8 min (36 k-points, 3 steps) and 4.5 min (9 k-points, 4 steps) on 16 vCPUs (Intel Xeon).", "VASP, rev-vdW-DF2 single point with band energies (14 atoms, 18 k-points, bands at 80 k-points): 5.4 min on 16 vCPUs (AMD EPYC).", "Together these used 4.2 vCPU-hours."]}}